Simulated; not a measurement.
{"formula": "TaIr2Ge2", "space_group": "Pnnm", "property": "surface energy and work function", "of": {"face": "(1 0 0)", "termination": "Ge, with Ir at 1.25 Å beneath it as cut"}, "method": {"name": "r²SCAN on a slab", "program": "dft", "known_error": "In our r²SCAN tests, work functions were 0.2 eV too low on average and up to 0.7 (37 faces of 16 crystals), and five elements' mean surface energies within 21% of measurement; compounds' are untested."}, "notes": ["The surface stress is rough: in our test on one face of a metal, it went from 0.8 to 1.9 N/m with the mesh and the thickness.", "The cut isn't flat, but goes round some atoms.", "The cut breaks 21.7 Ta–Ge (2.88 to 2.91 Å), 10.9 Ir–Ge (2.52 Å) and 5.4 Ta–Ir (2.87 Å) bonds per nm², for the two new faces together.", "The slab is bare and stoichiometric. A learned potential (PET-OMat) chose its cut and starting positions, from which r²SCAN relaxed it. A reconstruction may have been missed, and no other thickness was tried.", "The values leave out spin–orbit coupling."], "values": {"surface_energy_J_per_m2": 2.05, "work_function_eV": 4.75, "tensile_surface_stress_averaged_over_directions_N_per_m": 0.6, "outer_atoms_move_out_from_slab_middle_A": {"Ge": 0.04}}, "structure": {"cell": {"a": 8.516, "b": 12.573, "c": 2.928}, "sites": [["Ta", "4g", 0.1088, 0.1303, 0], ["Ir", "4g", 0.3558, 0.4434, 0], ["Ir", "4g", 0.4184, 0.2212, 0], ["Ge", "4g", 0.1154, 0.56, 0], ["Ge", "4g", 0.2911, 0.816, 0]], "relaxed_in": "r²SCAN", "starting_structure": "a calculated one from the Open Quantum Materials Database", "slab": {"atoms": 40, "thickness_A": 17.0, "surface_cell": {"a": 2.93, "b": 12.57, "gamma": 90.0}}}, "ground_state": {"method": "r²SCAN", "program": "dft", "energy_above_hull_meV_per_atom": 73, "magnetic_order": "none"}, "run_times": {"this_property": ["The learned potential PET-OMat, first guess at the structure, which DFT may not use (20 atoms): 11 s on 4 vCPUs (AMD EPYC).", "The learned potential PET-OMat, screening and relaxations of candidate slabs, 4 runs (at most 112 atoms): from 58 s (1 face) to 3.6 min (13 faces) on 16 vCPUs (AMD EPYC), summing to 7.0 min.", "r²SCAN relaxation in a fixed cell, 3 runs (cell with vacuum): from 24 s (20 atoms, 65 k-points, 6 steps) to 2.6 min (100 atoms, 15 k-points, 7 steps) on 16 vCPUs (AMD EPYC), summing to 4.1 min.", "r²SCAN single point, 6 runs: from 26 s (20 atoms, 133 k-points, cell with vacuum) to 3.5 min (100 atoms, 28 k-points, cell with vacuum) on 16 vCPUs (AMD EPYC), summing to 7.3 min.", "Together these used 4.9 vCPU-hours.", "These runs were for 3 cuts of its faces together."]}}